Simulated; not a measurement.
{"formula": "Ba3IrN3", "space_group": "P6_3/m", "property": "altermagnetism and spin splitting", "method": {"name": "r²SCAN", "program": "dft", "known_error": "Its classing of a given order agreed with a second analysis for all 137 antiferromagnets in our tests, so it is as sure as the calculated order and structure."}, "notes": ["In the calculated order, spins are opposed in all of the Ir–Ir pairs at 5.46 Å and in none at 5.58 Å. The real crystal's pattern can be another.", "The values leave out spin–orbit coupling.", "The remaining notes are on the crystal's structure and ground state.", "r²SCAN can give a metal moments that are too large, or that the real one lacks, and can choose the wrong order."], "structure": {"cell": {"a": 8.127, "c": 5.585}, "sites": [["Ba", "6h", 0.3634, 0.1007, 0.25], ["Ir", "2c", "1/3", "2/3", 0.25], ["N", "6h", 0.1134, 0.6849, 0.25]], "relaxed_in": "r²SCAN", "starting_structure": "a calculated one from the Materials Project"}, "values": {"is_altermagnet": false, "largest_spin_moment_within_a_sphere_μB": 0.18}, "ground_state": {"method": "r²SCAN", "program": "dft", "energy_above_hull_meV_per_atom": 52, "magnetic_order": "antiferromagnetic"}, "notes_on_the_results": {"notes": ["It isn't an altermagnet, since an inversion takes one spin's atoms to the other's, which makes the two spins' bands the same at every k-point. None of the orders that were searched is one."]}}